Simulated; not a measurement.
{"formula": "Ba3Zn4Ga2", "space_group": "C2/m", "property": "plasma frequency and Fermi velocity", "method": {"name": "r²SCAN", "program": "The DFT code and BoltzTraP2 26.3.1", "known_error": "In our tests on 28 metals, its plasma frequencies missed the measured ones by 13% in the median and were mostly too high, most of all in the magnets Fe and FeSn, at 1.7 and 2.6 times the measured."}, "notes": ["BoltzTraP2 interpolated the bands from 4537 irreducible k-points. The sums over the Fermi surface are at 300 K, without spin–orbit coupling. The plasma frequency is Drude's, unscreened. All electrons are taken to have one mean free path λ, which isn't calculated. Correlations that make electrons heavier are left out."], "structure": {"cell": {"a": 12.586, "b": 4.448, "c": 9.24, "beta": 94.78}, "sites": [["Ba", "2a", 0, 0, 0], ["Ba", "4i", 0.3356, 0, 0.3367], ["Zn", "4i", 0.0571, 0, 0.3854], ["Zn", "4i", 0.2792, 0, 0.939], ["Ga", "4i", 0.3892, 0, 0.7199]], "relaxed_in": "r²SCAN", "starting_structure": "a calculated one from the Alexandria database"}, "values": {"plasma_frequency_eV": 3.07, "rms_fermi_velocity_1e5_m_per_s": 3.69, "resistivity_times_mean_free_path_1e-16_ohm_m2": 22.7, "lowest_plasma_frequency_eV": 1.74, "highest_plasma_frequency_eV": 3.64, "resistivity_times_mean_free_path_along_best_axis_1e-16_ohm_m2": 15.8, "resistivity_times_mean_free_path_along_worst_axis_1e-16_ohm_m2": 49.7}, "ground_state": {"method": "r²SCAN", "program": "dft", "energy_above_hull_meV_per_atom": 53, "magnetic_order": "none"}, "notes_on_the_results": {"notes": ["The plasma frequency is 3.64 eV along b, 3.46 at 16° from [10−1] and 1.74 at 2° from [101], with a root mean square of 3.07. On their own k-mesh, these sums have 0.76 states per eV and atom at the Fermi level.", "The resistivity times λ is 15.8 × 10⁻¹⁶ Ω m² along b, 20.3 at 17° from [10−1] and 49.7 along [101], with a harmonic mean of 22.7."]}, "run_times": {"this_property": ["r²SCAN single point with band energies, 10 runs (9 atoms, 200 k-points): from 10 s (bands at 104 k-points) to 89 s (bands at 2,269 k-points) on 16 vCPUs (AMD EPYC), summing to 5.5 min.", "BoltzTraP2, band interpolation and Boltzmann transport, 4 runs (9 atoms): from 4 s (7 bands, 104 irreducible k-points) to 11 s (8 bands, 1,643 irreducible k-points) on 4 vCPUs (AMD EPYC), summing to 26 s.", "BoltzTraP2, band interpolation and Boltzmann transport (9 atoms, 8 bands, 4,537 irreducible k-points): 53 s on 32 vCPUs (AMD EPYC).", "Together these used 2.0 vCPU-hours."]}}